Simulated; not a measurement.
{"formula": "RaPdTeO6", "space_group": "P312", "property": "relaxed structure and formation energy", "method": {"name": "r²SCAN", "program": "dft", "known_error": "On oxides and halides in our tests, it missed measured formation enthalpies by 0.07 eV per atom and volumes by 1% on average."}, "notes": ["A learned potential took the relaxation's first steps, and DFT finished it. No distortion of lower symmetry was looked for, except any that an order of spins or orbitals brings, so the crystal may be unstable against one.", "The values with spin–orbit coupling rest on a further run, with no atom moved. All the others leave it out.", "The hull is built from a list of measured and predicted phases of these elements, in the same method. Most of those were relaxed by a learned potential and then loosely by DFT, which in a few left the potential's cell as it was.", "In our tests the cohesive energies of 22 transition metals missed by 0.4 eV per atom on average, and a compound carries its elements' errors in proportion.", "The formation energy is relative to bcc Ra, fcc Pd (ferromagnetic in r²SCAN, unlike the real metal; the moments lower that metal by about 10 meV per Pd atom), trigonal Te and O₂ molecules.", "Our list of phases has no other structure of this formula, so none was compared.", "Nearly all the compounds of Ra from which the hull is built are copies of like elements' compounds, so a missing competing phase is likelier than usual.", "Radium has no stable isotope, so this crystal is radioactive.", "In our tests on compounds of Rh, Ir, Pd, Pt or Au with oxygen or a halogen, the gap in r²SCAN was typically 30 to 50% narrower than HSE06's, which may itself be too wide."], "values": {"formation_energy_eV_per_atom": -1.478, "energy_above_hull_meV_per_atom": 0, "cohesive_energy_eV_per_atom": 4.24, "band_gap_eV": 1.97, "gap_is_direct": true, "least_direct_gap_eV": 1.97, "density_g_per_cm3": 6.46, "volume_Å3_per_atom": 15.89, "magnetic_order": "none", "formation_energy_with_spin_orbit_eV_per_atom": -1.472, "band_gap_with_spin_orbit_eV": 1.92, "least_direct_gap_with_spin_orbit_eV": 1.92, "dimensions_of_bonding": 3, "is_polar": false, "nearest_neighbours_Å": {"Te–O": 1.94, "Pd–O": 2.01, "Ra–O": 2.75}, "neighbours": {"Ra": "6 O at 2.75 Å [RaO₆ octahedron, angles 77 to 104°]", "Pd": "6 O at 2.01 Å [PdO₆ octahedron, angles 79 to 97°]", "Te": "6 O at 1.94 Å [TeO₆ octahedron, angles 82 to 97°]", "O": "1 Te at 1.94 Å, 1 Pd at 2.01 Å (Te–O–Pd 100°) and 1 Ra at 2.75 Å"}, "lowest_mixture_of_other_formulas": [{"formula": "RaTeO4", "space_group": "Pbcn", "share_of_atoms": 0.667, "formation_energy_eV_per_atom": -1.898, "structure_is_by_analogy": true}, {"formula": "PdO2", "space_group": "Pnnm", "share_of_atoms": 0.333, "formation_energy_eV_per_atom": -0.449, "structure_is_by_analogy": true}], "energy_above_that_mixture_meV_per_atom": -63}, "structure": {"cell": {"a": 5.234, "c": 6.027}, "sites": [["Ra", "1a", 0, 0, 0], ["Pd", "1d", "1/3", "2/3", 0.5], ["Te", "1f", "2/3", "1/3", 0.5], ["O", "6l", 0.3817, 0.0096, 0.6818]], "relaxed_in": "r²SCAN", "before_relaxation": {"source": "a guess, made by putting other elements into another crystal's structure, with its cell estimated from like compounds, by learned potentials and a fit to DFT's volumes", "space_group": "P312", "cell": {"a": 5.273, "c": 5.875}, "sites": [["Ra", "1a", 0, 0, 0], ["Pd", "1d", "1/3", "2/3", 0.5], ["Te", "1f", "2/3", "1/3", 0.5], ["O", "6l", 0.3849, 0.0097, 0.6896]]}}, "notes_on_the_results": {"notes": ["Through its 6 O, Ra shares corners with 6 Pd and 6 Te. Through its 6 O, Pd shares edges with 3 Te, and corners with 6 Ra. Through its 6 O, Te shares edges with 3 Pd, and corners with 6 Ra.", "The relaxed crystal is itself among the listed phases, one built by analogy with a form of BaPdTeO₆.", "No moments survive from a start with parallel spins.", "The band gap is direct, at K."]}, "run_times": {"relaxation_and_ground_state": ["The learned potential PET-MAD, first guess at the structure, which DFT may not use (9 atoms): 11 s on 4 vCPUs (AMD EPYC).", "r²SCAN single point, 3 runs (9 atoms): from 11 s (4×4×4 k-mesh) to 42 s (81 k-points, spin-polarised) on 4 vCPUs (Intel Xeon), summing to 86 s.", "r²SCAN relaxation (9 atoms, 81 k-points, 6 steps): 58 s on 4 vCPUs (Intel Xeon).", "r²SCAN single point with band energies, 3 runs (9 atoms, 81 k-points): from 17 s (bands at 14 k-points) to 31 s (bands at 63 k-points) on 4 vCPUs (Intel Xeon), summing to 72 s.", "r²SCAN+SOC single point with band energies (9 atoms, 4×4×4 k-mesh, bands at 11 k-points): 48 s on 4 vCPUs (Intel Xeon).", "Together these used 18 vCPU-minutes."]}}